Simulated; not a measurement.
{"formula": "RuRh3", "space_group": "Pm-3m", "property": "Bader charges", "method": {"name": "r²SCAN, with Bader's analysis of the density", "program": "our DFT code", "known_error": "In our tests on over 100 crystals, our DFT code's and VASP's mean charges of an element differed by 0.01 e in the median, and by about 0.3 e at most, in perchlorates, where our DFT code's match a calculation with all the electrons."}, "notes": ["A Bader charge is not an oxidation state: in a salt it's usually smaller, and in an alloy it also counts how the atoms share the space.", "Our own script averages the atoms' charges, and gives any maximum of the density on a bond between two like atoms of a non-metal or metalloid to those atoms.", "Electrons between the atoms, as in an electride, count as an atom's unless the density has a maximum there."], "caution": "The crystal's structure or ground state is in some doubt; see the notes after the results.", "values": {"mean_charges_e": {"Ru": 0.2, "Rh": -0.07}, "mean_basin_volumes_Å3": {"Ru": 13.5, "Rh": 13.7}}, "structure": {"cell": {"a": 3.794}, "sites": [["Ru", "1a", 0, 0, 0], ["Rh", "3c", 0, 0.5, 0.5]], "relaxed_in": "r²SCAN", "starting_structure": "a calculated one from the Materials Project"}, "ground_state": {"method": "r²SCAN", "program": "our DFT code", "energy_above_hull_meV_per_atom": 44, "magnetic_order": "none"}, "notes_on_the_results": {"notes": ["The remaining notes are on the crystal's structure and ground state.", "Another structure of this formula, one built by analogy with a form of RuIr₃, in space group I4/mmm, lies 10 meV per atom below the crystal."]}, "run_times": {"this_property": ["Our DFT code, r²SCAN single point with Bader charges (4 atoms, 4,000 k-points): 10 s on 4 vCPUs (AMD EPYC)."]}}